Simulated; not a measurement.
{"formula": "Fr2USe4", "space_group": "I4/mmm", "property": "spin–orbit splittings at the band edges", "method": {"name": "r²SCAN with spin–orbit coupling", "program": "dft", "known_error": "In our tests on 11 semiconductors with no atom heavier than tellurium, r²SCAN's split-off energies were typically 5% under the measured ones (in Carrier and Wei, arXiv:cond-mat/0403409), while its gaps are usually too narrow, and its spin splittings have had only one test against measurement (Sakano et al., arXiv:1205.3005)."}, "notes": ["The bands, and so the gap, were made self-consistent with spin–orbit coupling, with no atom moved.", "The crystal has an inversion, which with time reversal keeps every level twofold, so no band's spins are split.", "Coordinates of k are in the reciprocal axes of the conventional cell.", "The remaining notes are on the crystal's structure and ground state.", "Nearly all the compounds of Fr from which the hull is built are copies of like elements' compounds, so a missing competing phase is likelier than usual.", "The ground state's two gaps alone don't show whether spin–orbit coupling has inverted the bands.", "With spin–orbit coupling a gap in r²SCAN+rVV10 is usually too narrow, unless the bands are inverted, so it needn't be nearer the real one than the gap without."], "caution": "Some of these results are doubtful; see the notes after them.", "structure": {"cell": {"a": 5.432, "c": 18.074}, "sites": [["Fr", "4e", 0, 0, 0.3501], ["U", "2a", 0, 0, 0], ["Se", "4c", 0, 0.5, 0], ["Se", "4e", 0, 0, 0.1436]], "relaxed_in": "r²SCAN+rVV10", "starting_structure": "a guess, made by putting other elements into another crystal's structure, with its cell estimated from like compounds, by learned potentials and a fit to DFT's volumes"}, "values": {"r²SCAN_gap_without_the_coupling_eV": 0.43, "r²SCAN_gap_with_the_coupling_eV": 0.08, "valence_top_at": "zone-boundary point k = (0.5, 0.5, 0)", "conduction_bottom_at": "zone-boundary point k = (0.5, 0.5, 0)", "valence_split_off_energy_eV": 0.17, "valence_spin_splitting_meV": 0, "valence_spin_splitting_coefficient_α_eV_Å": 0, "conduction_spin_splitting_meV": 0, "conduction_spin_splitting_coefficient_α_eV_Å": 0}, "ground_state": {"method": "r²SCAN+rVV10", "program": "dft", "energy_above_hull_meV_per_atom": 22, "magnetic_order": "none"}, "notes_on_the_results": {"notes": ["In so narrow a gap the coupling may have inverted the bands, which this calculation doesn't check.", "Without the coupling, the valence edge at the zone-boundary point k = (0.5, 0.5, 0) has three levels within 156 meV. With it, the second pair of levels there lies 88 meV lower than the first, and the third 250 meV lower. That fits one threefold level which the crystal field has split, with a split-off energy of 168 meV, though the levels' orbitals weren't examined.", "Without the coupling, the conduction edge isn't a threefold level that lies clear of the other bands, so it gets no split-off energy.", "The remaining notes are on the crystal's structure and ground state.", "In r²SCAN+rVV10, a gap as narrow as this crystal's is often half the real one, or less."]}, "run_times": {"this_property": ["r²SCAN single point, 2 runs (7 atoms): 14 s (36 k-points) and 28 s (147 k-points) on 4 vCPUs (Intel Xeon).", "r²SCAN single point with band energies, 2 runs (7 atoms, 100 k-points): 32 s (bands at 13 k-points) and 48 s (bands at 59 k-points) on 4 vCPUs (Intel Xeon).", "r²SCAN+SOC single point with band energies (7 atoms, 75 k-points, with a search for the band edges over many further k-points): 80 s on 16 vCPUs (Intel Xeon).", "Together these used 29 vCPU-minutes."]}}